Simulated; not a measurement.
{"formula": "CoRh4Ga5", "space_group": "P4/mmm", "property": "optical response and colour of a metal", "method": {"name": "r²SCAN", "program": "dft", "known_error": "In our tests on 21 metals, its reflectance near 633 nm missed the measured one by 4 percentage points in the median, but by 19 to 28 in copper, TiN and AuAl₂, and in an earlier test by 38 in VN."}, "notes": ["The spectrum is that of independent particles, without local fields or spin–orbit coupling. The free electrons' damping isn't calculated, but taken as 0.1 eV. The transitions between bands are smeared by 0.1 eV, and their lifetimes, which would smooth peaks and dips, are left out.", "A reflectance is a flat surface's at normal incidence, and the colour is that of its mirror reflection in daylight. They and ε are means over polarisations. The film is free-standing and has that mean ε, and the sunlight is AM1.5G. The sphere is far smaller than the wavelength, and a value for a range is a mean over photon energy.", "These are the figures of the magnetic order that is given, and can change much with that order. The plasma energy and colour can be far off if the moments are false.", "The lowest plasmon is taken as the first energy at which ε₁ rises through zero with an ε₂ under 2, or under 5 if that zero is sharp. The strongest peak of energy loss can lie far higher. Over 8 eV ε₁ often grazes zero, so the plasmon can be many eV wide, and another zero could have counted. Its energy hasn't been tested against measurement.", "The remaining notes are on the crystal's structure and ground state.", "r²SCAN can give a metal moments that are too large, or that the real one lacks, and can choose the wrong order."], "caution": "The crystal's structure or ground state is in some doubt; see the notes after the results.", "values": {"unscreened_plasma_energy_of_free_electrons_eV": 4.39, "least_unscreened_plasma_energy_over_polarisations_eV": 3.47, "polarisation_of_plasmon_and_onset": "across c", "lowest_plasmon_eV": 19.58, "interband_onset_eV": null, "reflectance_percent": {"450 nm": 47, "550 nm": 45, "633 nm": 49, "650 nm": 49}, "permittivity_at_633_nm": {"ε1": 0.34, "ε2": 15}, "interband_ε2": {"0.5 eV": 35, "0.75 eV": 33, "1 eV": 27, "1.25 eV": 23, "1.5 eV": 21, "2 eV": 15, "3 eV": 12, "5 eV": 5.5}, "colour_CIELAB": {"L*": 73, "a*": 2, "b*": 0, "C*": 2}, "sunlight_absorbed_by_an_opaque_piece_percent": 46, "daylight_through_a_10_nm_film_percent": 31, "width_of_hyperbolic_range_eV": 0.0, "absorption_of_a_small_sphere_in_water_um2_per_um3": {"400 to 700 nm": 17, "700 to 1350 nm": 6.5}, "mean_interband_ε2_from_800_to_2500_nm": 28}, "structure": {"cell": {"a": 2.976, "c": 14.918}, "sites": [["Co", "1a", 0, 0, 0], ["Rh", "2g", 0, 0, 0.1959], ["Rh", "2g", 0, 0, 0.3988], ["Ga", "1d", 0.5, 0.5, 0.5], ["Ga", "2h", 0.5, 0.5, 0.0909], ["Ga", "2h", 0.5, 0.5, 0.2956]], "relaxed_in": "r²SCAN", "starting_structure": "a calculated one from the Alexandria database"}, "ground_state": {"method": "r²SCAN", "program": "dft", "energy_above_hull_meV_per_atom": 0, "magnetic_order": "ferromagnetic", "kind_of_order_is_decided_in_this_method": false}, "notes_on_the_results": {"notes": ["The free electrons' plasma energy is 4.39 eV (4.8 across c and 3.5 along c). The plasmon is given for light polarised across c, where the crystal conducts best. That polarisation's ε₁ first rises through zero at 1.80 eV, but with an ε₂ of 15 that is too damped to count as a plasmon. The lowest zero that is sharp, or has little loss, is the plasmon at 19.58 eV.", "Up to 8 eV, the mean ε₂ of the transitions between bands has a local peak of 12 at 6.3 eV. For light polarised across c, the ε₂ of the transitions between bands is already over 1 at 0.3 eV, the lowest energy that is looked at, so no onset is given. A clear window, in which it stays under 1 just above the plasmon, is looked for only where the plasmon lies under 5 eV.", "At 633 nm, by axis, ε is 1.9 + 14i across c and −2.7 + 19i along c. Depending on the polarisation, it reflects 45% across c and 56% along c, a contrast of 11 points.", "Between 0.5 and 5 eV, a small sphere of it in water absorbs with its most prominent peak at 4.36 eV, where its cross-section for each volume is 49 μm² per μm³ and ε is 0.08 + 6.9i for the polarisation that absorbs most. The sphere's plasmon needs ε₁ near −3.5 and a small ε₂.", "From 3.93 eV to 4.33 eV, ε₁ is negative for one polarisation and positive for another, and that is the widest of several such stretches. But to count as hyperbolic it has to be larger in size than ε₂ in both, and no such range is 0.05 eV wide. Within that stretch it comes nearest at 4.12 eV, where ε is 0.47 + 8.0i across c and −0.45 + 8.5i along c.", "The remaining notes are on the crystal's structure and ground state.", "The magnetic order is undecided, since the lowest states are too close to rank with confidence."]}, "run_times": {"this_property": ["r²SCAN single point with independent-particle optics (10 atoms, 784 k-points, 144 bands, k·p interpolation between the k-points, spin-polarised): 78 s on 16 vCPUs (AMD EPYC)."]}}